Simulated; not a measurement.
{"formula": "La6N3SeS2", "space_group": "C2/m", "property": "surface energy and work function", "of": {"face": "(1 1 -2)", "termination": "3 La, with N3SeS2 at 0.15 Å beneath it as cut"}, "method": {"name": "r²SCAN on a slab", "program": "dft", "known_error": "In our r²SCAN tests, work functions were 0.2 eV too low on average and up to 0.7 (37 faces of 16 crystals), and five elements' mean surface energies within 21% of measurement; compounds' are untested."}, "notes": ["The surface stress is rough: in our test on one face of a metal, it went from 0.8 to 1.9 N/m with the mesh and the thickness.", "The cut breaks 18.9 La–La (3.53 to 3.96 Å), 6.3 La–N (2.63 to 2.69 Å), 4.2 La–S (2.97 Å) and 2.1 La–Se (3.02 Å) bonds per nm², for the two new faces together.", "The slab is bare and stoichiometric. A learned potential (PET-OMat) chose its cut and starting positions, from which r²SCAN relaxed it. A reconstruction may have been missed, and no other thickness was tried."], "values": {"surface_energy_J_per_m2": 0.62, "work_function_eV": 1.91, "tensile_surface_stress_averaged_over_directions_N_per_m": 1.4, "outer_atoms_move_out_from_slab_middle_A": {"La": -0.12}}, "structure": {"cell": {"a": 17.581, "b": 3.905, "c": 8.114, "beta": 106.37}, "sites": [["La", "4i", 0.1592, 0, 0.1034], ["La", "4i", 0.1776, 0, 0.5643], ["La", "4i", 0.4911, 0, 0.7777], ["N", "2a", 0, 0, 0], ["N", "4i", 0.3322, 0, 0.6689], ["Se", "2c", 0, 0, 0.5], ["S", "4i", 0.3335, 0, 0.1672]], "relaxed_in": "r²SCAN", "starting_structure": "a calculated one from the Alexandria database", "slab": {"atoms": 48, "thickness_A": 11.2, "surface_cell": {"a": 9.0, "b": 11.26, "gamma": 69.6}}}, "ground_state": {"method": "r²SCAN", "program": "dft", "energy_above_hull_meV_per_atom": 17, "magnetic_order": "none"}, "run_times": {"this_property": ["The learned potential PET-OMat, first guess at the structure, which DFT may not use (12 atoms): 11 s on 4 vCPUs (AMD EPYC).", "The learned potential PET-OMat, screening and relaxations of candidate slabs, 3 runs (at most 112 atoms): from 37 s (1 face) to 3.9 min (16 faces) on 16 vCPUs, summing to 5.4 min.", "r²SCAN relaxation in a fixed cell, 6 runs (cell with vacuum, 6 steps): from 35 s (24 atoms, 50 k-points) to 2.4 min (48 atoms, 16 k-points) on 16 vCPUs, summing to 7.5 min.", "r²SCAN single point, 10 runs: from 25 s (12 atoms, 720 k-points) to 2.2 min (48 atoms, 42 k-points, cell with vacuum) on 16 vCPUs, summing to 12 min.", "Together these used 6.5 vCPU-hours.", "These runs were for 6 cuts of its faces together."]}}